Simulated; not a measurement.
{"material": "amorphous Ge₁₇Sn₁₄Se₆₉", "nominal_atomic_percent": {"Ge": 17.0, "Se": 69.0, "Sn": 14.0}, "how_its_cells_were_made": "A learned potential (a NEP) cooled 6 melts of about 100 atoms (starting temperature 1200 K) at 0.7 K/ps, under 0.3 GPa, and another, PET-MAD, annealed them. VASP, in r²SCAN+rVV10 without spin, then relaxed each glass's atoms and volume at 0 K. The melts were cooled under a load, which was chosen to bring six trial glasses near their measured densities. So fast a quench leaves more disorder than a real glass has, and the composition may really crystallise or unmix.", "cell": "Number 4 of 6. One cell's values scatter about the glass's.", "atoms_in_the_cell": {"Ge": 17, "Se": 69, "Sn": 14}, "structure": {"method": "A learned potential's quench, last relaxed in r²SCAN+rVV10 by our DFT code.", "cubic_cell_side_angstrom": 14.577, "positions_angstrom": {"Ge": [[9.85, 9.33, 7.78], [4.61, 14.5, 3.67], [0.79, 9.22, 4.93], [8.88, 4.05, 11.46], [11.19, 2.98, 5.37], [13.72, 6.11, 13.47], [6.83, 7.55, 12.15], [5.33, 3.01, 11.42], [7.41, 4.96, 14.54], [3.27, 5.64, 3.26], [5.71, 13.37, 1.14], [8.85, 5.12, 3.34], [1.2, 11.7, 0.17], [13.67, 11.78, 3.14], [3.27, 3.53, 5.94], [1.0, 6.2, 7.78], [12.47, 12.66, 0.01]], "Se": [[13.49, 1.34, 8.79], [6.49, 0.93, 4.79], [10.63, 7.66, 9.24], [7.84, 0.79, 13.8], [3.4, 3.31, 3.54], [1.01, 12.84, 2.29], [5.43, 3.89, 13.71], [7.43, 9.61, 11.27], [1.74, 13.77, 8.94], [2.66, 7.67, 8.35], [9.81, 7.09, 2.49], [11.79, 1.44, 0.48], [7.61, 7.31, 14.36], [10.98, 4.08, 10.39], [4.99, 12.23, 3.08], [13.73, 10.69, 14.09], [9.42, 3.99, 13.76], [1.99, 10.1, 10.6], [8.13, 13.9, 4.32], [12.5, 5.58, 0.84], [9.95, 11.35, 8.91], [6.93, 4.32, 2.18], [9.81, 0.05, 10.01], [4.15, 1.01, 11.87], [13.67, 0.15, 14.23], [4.26, 11.26, 6.38], [5.32, 12.13, 13.77], [13.96, 9.37, 2.97], [2.99, 10.2, 0.28], [8.5, 12.74, 6.34], [1.14, 4.04, 6.81], [0.89, 11.3, 6.08], [13.61, 1.01, 11.16], [14.16, 7.66, 6.34], [4.36, 0.74, 1.43], [10.27, 3.22, 3.19], [3.74, 4.09, 10.09], [2.61, 0.13, 4.96], [5.91, 14.23, 8.63], [10.55, 12.83, 13.24], [7.65, 5.89, 10.59], [14.25, 3.19, 3.76], [13.38, 12.17, 5.46], [5.13, 4.82, 6.43], [9.68, 1.77, 6.72], [11.6, 12.43, 2.22], [12.05, 7.13, 12.22], [4.08, 6.75, 5.22], [7.02, 9.75, 3.77], [4.46, 7.61, 11.96], [4.18, 6.72, 1.29], [8.03, 13.95, 1.11], [2.95, 9.0, 4.01], [1.63, 13.43, 13.16], [13.01, 1.51, 4.82], [6.94, 12.83, 10.22], [0.89, 7.71, 13.72], [8.23, 5.74, 5.53], [7.47, 2.24, 10.71], [0.95, 6.04, 2.86], [14.03, 5.63, 9.44], [7.53, 8.75, 7.47], [11.92, 4.82, 6.56], [13.06, 11.75, 10.11], [4.22, 10.91, 10.57], [3.48, 1.3, 6.78], [0.05, 4.12, 12.47], [0.99, 3.14, 14.4], [10.83, 9.24, 5.61]], "Sn": [[4.87, 6.41, 9.27], [6.79, 10.83, 6.08], [6.16, 14.07, 12.35], [13.3, 8.13, 10.04], [11.85, 13.72, 11.2], [3.97, 12.55, 8.61], [13.42, 3.24, 1.28], [12.79, 6.1, 4.41], [11.02, 2.0, 8.89], [3.1, 5.66, 13.35], [10.12, 9.72, 11.17], [1.92, 8.19, 1.59], [8.73, 8.1, 4.67], [0.86, 12.35, 10.89]]}}, "density": {"method": "The volume that VASP's r²SCAN+rVV10 gave after the learned potential's quench.", "known_error": "It was about 4% under the measured density in 32 chalcogenide glasses and films.", "g_per_cm3": 4.47}, "thermal_conductivity": {"method": "Calculated by the harmonic theory of Allen and Feldman, in r²SCAN+rVV10 without spin, by our plane-wave PAW DFT code. That relaxed the cell's atoms again at its volume, to 0.003 eV/Å, and found its force constants by perturbation theory, at 300 eV and Γ. They were interpolated to 4×4×4 wavevectors, with the long-ranged forces of the Born charges. A mode's diffusivity sums its couplings to the others by the heat flux, and we gave that sum's delta function a Gaussian's standard deviation of 0.38 meV, which is four spacings of the lower half of the modes. The modes have Bose–Einstein statistics, and the structure is frozen at every temperature. Anharmonicity, the long free paths of sound waves, any electrons' heat and a film's interfaces are left out.", "known_error": "It usually reads low, and it failed its check on changes. For about 35 chalcogenide glasses and films at room temperature, it gave a median of about 0.75 of the measured value, and 0.6 to 1.15 for eight in ten. Most bulk selenides read about 0.7, as did Ge₂Sb₂Te₅, the best-measured film, while one laboratory's films and two Te-rich glasses mostly read high. It followed the changes among bulk Ge–Ga–Se glasses, but among like tellurides it did worse than assuming none. Other temperatures are unchecked, and many such glasses soften or crystallise below 600 K.", "at_300_k_w_per_m_k": 0.129, "along_x_y_and_z_at_300_k_w_per_m_k": [0.11, 0.122, 0.155], "by_temperature_w_per_m_k": {"100 K": 0.117, "150 K": 0.124, "200 K": 0.127, "250 K": 0.128, "300 K": 0.129, "400 K": 0.13, "500 K": 0.13, "600 K": 0.131}}, "dielectric_response": {"method": "Perturbation theory in r²SCAN+rVV10 by our DFT code, on one shifted k-point, with the ions' part from the harmonic modes at Γ. One soft mode can dominate that part in a cell.", "known_error": "These weren't checked against measurements, and defect levels in a quenched cell's gap can inflate them. In 99 chalcogenide cells the electronic constant was a median 6% above that of a method in VASP, and the static one 9%. In this cell, the program warned that the k-points may be too few for this response.", "electronic_dielectric_constant": 7.07, "static_dielectric_constant": 12.2, "mean_born_charges_e": {"Ge": 2.43, "Se": -1.17, "Sn": 2.81}}, "run_times": ["r²SCAN+rVV10 relaxation, perturbation theory with a field and Allen–Feldman sums in our DFT code (100 atoms): 1,136 s on 16 vCPUs (AMD EPYC)."]}